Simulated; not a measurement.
{"formula": "PdSe", "space_group": "P4_2/mmc", "property": "optical response and colour of a metal", "method": {"name": "r²SCAN", "program": "dft", "known_error": "In our tests on 21 metals, its reflectance near 633 nm missed the measured one by 4 percentage points in the median, but by 19 to 28 in copper, TiN and AuAl₂, and in an earlier test by 38 in VN."}, "notes": ["The spectrum is that of independent particles, without local fields or spin–orbit coupling. The free electrons' damping isn't calculated, but taken as 0.1 eV. The transitions between bands are smeared by 0.1 eV, and their lifetimes, which would smooth peaks and dips, are left out.", "A reflectance is a flat surface's at normal incidence, and the colour is that of its mirror reflection in daylight. They and ε are means over polarisations. The film is free-standing and has that mean ε, and the sunlight is AM1.5G. The sphere is far smaller than the wavelength, and a value for a range is a mean over photon energy. The dip is the lowest clear local minimum from 390 to 750 nm, and its place is only rough."], "caution": "Some of these results are doubtful; see the notes after them.", "structure": {"cell": {"a": 3.674, "c": 6.481}, "sites": [["Pd", "2c", 0, 0.5, 0], ["Se", "2e", 0, 0, 0.25]], "relaxed_in": "r²SCAN", "starting_structure": "a calculated one from the Alexandria database"}, "values": {"unscreened_plasma_energy_of_free_electrons_eV": null, "polarisation_of_plasmon_and_onset": "none, as they are those of the mean ε", "lowest_plasmon_eV": null, "interband_onset_eV": null, "reflectance_percent": {"450 nm": 41, "550 nm": 47, "633 nm": 51, "650 nm": 51}, "permittivity_at_633_nm": {"ε1": 7.7, "ε2": 22}, "dip_in_reflectance": {"wavelength_nm": 460, "reflectance_percent": 41}, "interband_ε2": {"0.5 eV": 2.1, "0.75 eV": 2.8, "1 eV": 5.2, "1.25 eV": 8.4, "1.5 eV": 14, "2 eV": 21, "3 eV": 13, "5 eV": 6.9}, "colour_CIELAB": {"L*": 74, "a*": 1, "b*": 6, "C*": 6}, "sunlight_absorbed_by_an_opaque_piece_percent": 55, "daylight_through_a_10_nm_film_percent": 26, "width_of_hyperbolic_range_eV": 0.0, "absorption_of_a_small_sphere_in_water_um2_per_um3": {"400 to 700 nm": 15, "700 to 1350 nm": 2.0}, "mean_interband_ε2_from_800_to_2500_nm": 6.3}, "ground_state": {"method": "r²SCAN", "program": "dft", "energy_above_hull_meV_per_atom": 34, "magnetic_order": "none"}, "notes_on_the_results": {"notes": ["In this method it is a semimetal, whose few free carriers depend on how the Fermi level is smeared. Their plasma energy comes out about 1.3 eV (1.2 across c and 1.5 along c), which is too rough to count as a value, and the plasmon gets none either.", "Up to 8 eV, the mean ε₂ of the transitions between bands has local peaks of 23 at 1.8 eV and 8.4 at 4.5 eV. It is already over 1 at 0.3 eV, the lowest energy that is looked at, so no onset is given.", "At 633 nm, depending on the polarisation, it reflects 49% across c and 55% along c, a contrast of 6 points.", "Between 0.5 and 5 eV, a small sphere of it in water absorbs with its most prominent peak at 3.50 eV, where its cross-section for each volume is 45 μm² per μm³ and ε is −2.4 + 6.2i for the polarisation that absorbs most. The sphere's plasmon needs ε₁ near −3.5 and a small ε₂.", "From 4.56 eV to 6.88 eV, ε₁ is negative for one polarisation and positive for another, and that is the widest of several such stretches. But to count as hyperbolic it has to be larger in size than ε₂ in both, and no such range is 0.05 eV wide. Within that stretch it comes nearest at 5.52 eV, where ε is 2.8 + 5.4i across c and −3.7 + 7.1i along c.", "The remaining notes are on the crystal's structure and ground state.", "The crystal lies 34 meV per atom above another structure of this formula, a measured one (COD 8101145) in space group P4_2/mbc."]}, "run_times": {"this_property": ["r²SCAN single point with independent-particle optics (4 atoms, 648 k-points, 36 empty bands): 4.7 min on 4 vCPUs (AMD EPYC)."]}}